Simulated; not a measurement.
{"formula": "Ag3MnO4", "space_group": "C2/c", "property": "band gap and magnetic moments under pressure", "method": {"name": "r²SCAN+U (U = 1.7 eV on Mn), from cells of slightly less and more volume with the shape and atoms relaxed, at 0 K", "program": "dft", "known_error": "In our tests of r²SCAN on nine mostly stiff crystals without moments, the gap's dE/d ln V was on average 1.0 eV from the measured one and its dE/dP 7 meV per GPa, though a soft crystal's error per GPa can be many times that, and those tests say nothing of a magnet's slopes."}, "notes": ["The remaining notes are on the crystal's structure and ground state.", "In our tests on oxides, the gap in r²SCAN with a U missed measured ones by 0.5 eV on average, and was about as often too wide as too narrow.", "r²SCAN+U can choose the wrong magnetic order, or give one to a crystal that really has none."], "caution": "The crystal's structure or ground state is in some doubt; see the notes after the results.", "values": {"gap_slope_with_pressure_meV_per_GPa": -24.2, "gap_slope_with_log_volume_eV": 1.66, "least_direct_gap_slope_with_log_volume_eV": 1.9, "log_moment_slope_with_log_volume": 0.11, "hydrostatic_bulk_modulus_GPa": 68.7}, "structure": {"cell": {"a": 10.216, "b": 4.908, "c": 10.24, "beta": 117.31}, "sites": [["Ag", "4a", 0, 0, 0], ["Ag", "8f", 0.2339, 0.451, 0.0924], ["Mn", "4e", 0, 0.5231, 0.25], ["O", "8f", 0.0889, 0.3128, 0.399], ["O", "8f", 0.1236, 0.2866, 0.72]], "relaxed_in": "r²SCAN+U (U = 1.7 eV on Mn)", "starting_structure": "a guess, made by putting other elements into another crystal's structure, and relaxing or resizing it with learned potentials"}, "ground_state": {"method": "r²SCAN+U", "program": "dft", "energy_above_hull_meV_per_atom": 128, "band_gap_eV": 0.37, "magnetic_order": "ferromagnetic", "kind_of_order_is_decided_in_this_method": false}, "notes_on_the_results": {"notes": ["With 1% less and more volume (steps of 0.01 in ln V), and the shape and atoms relaxed, in the same magnetic order, the pressure changes by +0.70 and −0.67 GPa, which is a bulk modulus of 68.7 GPa. Each 1% of volume changes a by 0.91%, b by 0.11% and c by 0.16%, and the angles too.", "The r²SCAN+U gap changes by −16 meV when squeezed and by +17 meV when stretched, so dE/d ln V is 1.66 eV and dE/dP is −24.2 meV per GPa.", "The least direct gap changes by −19 meV when squeezed and by +19 meV when stretched, so its dE/d ln V is 1.90 eV and its dE/dP is −27.6 meV per GPa.", "The integral of the spin density's size, which is 0.31 μB per atom, changes by −0.11% when squeezed and by +0.10% when stretched, so d ln m/d ln V is 0.11. The net moment doesn't change.", "The remaining notes are on the crystal's structure and ground state.", "The magnetic order is undecided, since the lowest states are too close to rank with confidence.", "The gap depends on the order: in r²SCAN+U and on the same k-points, another state, with opposed spins and no net moment, has a gap that is 0.36 eV wider."]}, "run_times": {"this_property": ["r²SCAN+U relaxation in a fixed cell, 7 runs (16 atoms, 192 k-points, spin-polarised): from 25 s (1 step) to 2.1 min (5 steps) on 16 vCPUs (Intel Xeon), summing to 8.6 min.", "r²SCAN+U single point with band energies, 3 runs (16 atoms, 192 k-points, bands at 59 k-points, spin-polarised): 31 to 39 s each on 16 vCPUs (Intel Xeon), summing to 1.8 min.", "Together these used 2.8 vCPU-hours."]}}